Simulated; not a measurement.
{"formula": "La2BiRhO6", "space_group": "P2_1/c", "property": "spin–orbit splittings at the band edges", "method": {"name": "r²SCAN with spin–orbit coupling", "program": "dft", "known_error": "In our tests on 11 semiconductors with no atom heavier than tellurium, r²SCAN's split-off energies were typically 5% under the measured ones (in Carrier and Wei, arXiv:cond-mat/0403409), while its gaps are usually too narrow, and its spin splittings have had only one test against measurement (Sakano et al., arXiv:1205.3005)."}, "notes": ["The bands, and so the gap, were made self-consistent with spin–orbit coupling, with no atom moved.", "The crystal has an inversion, which with time reversal keeps every level twofold, so no band's spins are split.", "Coordinates of k are in the reciprocal axes of the conventional cell.", "The remaining notes are on the crystal's structure and ground state.", "In our tests on compounds of Rh, Ir, Pd, Pt or Au with oxygen or a halogen, the gap in r²SCAN was typically 30 to 50% narrower than HSE06's, which may itself be too wide.", "With spin–orbit coupling a gap in r²SCAN is usually too narrow, so it needn't be nearer the real one than the gap without."], "values": {"r²SCAN_gap_without_the_coupling_eV": 1.46, "r²SCAN_gap_with_the_coupling_eV": 1.23, "valence_top_at": "zone-boundary point k = (0.5, 0.5, −0.5)", "conduction_bottom_at": "zone-boundary point k = (0, 0.5, 0.5)", "valence_spin_splitting_meV": 0, "valence_spin_splitting_coefficient_α_eV_Å": 0, "conduction_spin_splitting_meV": 0, "conduction_spin_splitting_coefficient_α_eV_Å": 0}, "structure": {"cell": {"a": 5.723, "b": 6.073, "c": 9.925, "beta": 123.61}, "sites": [["La", "4e", 0.272, 0.0628, 0.75], ["Bi", "2a", 0, 0, 0], ["Rh", "2d", 0.5, 0, 0.5], ["O", "4e", 0.1454, 0.0531, 0.2694], ["O", "4e", 0.2642, 0.6845, 0.0589], ["O", "4e", 0.3936, 0.2111, 0.067]], "relaxed_in": "r²SCAN", "starting_structure": "a calculated one from the Alexandria database"}, "ground_state": {"method": "r²SCAN", "program": "dft", "energy_above_hull_meV_per_atom": 105, "magnetic_order": "none"}, "notes_on_the_results": {"notes": ["Without the coupling, neither edge is a threefold level that lies clear of the other bands, so no split-off energy is given."]}, "run_times": {"this_property": ["r²SCAN+SOC single point with band energies (20 atoms, 36 k-points, with a search for the band edges over many further k-points): 28 s on 16 vCPUs (AMD EPYC)."]}}